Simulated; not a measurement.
{"formula": "CoPO4", "space_group": "Cmcm", "property": "band gap and magnetic moments under pressure", "method": {"name": "r²SCAN+U (U = 2.3 eV on Co), from cells of slightly less and more volume with the shape and atoms relaxed, at 0 K", "program": "dft", "known_error": "In our tests of r²SCAN on nine mostly stiff crystals without moments, the gap's dE/d ln V was on average 1.0 eV from the measured one and its dE/dP 7 meV per GPa, though a soft crystal's error per GPa can be many times that, and those tests say nothing of a magnet's slopes."}, "notes": ["The remaining notes are on the crystal's structure and ground state.", "In our tests on oxides, the gap in r²SCAN with a U missed measured ones by 0.5 eV on average, and was about as often too wide as too narrow.", "r²SCAN+U can choose the wrong magnetic order, or give one to a crystal that really has none."], "caution": "Some of these results are doubtful; see the notes after them.", "values": {"gap_slope_with_pressure_meV_per_GPa": -2.4, "gap_slope_with_log_volume_eV": 0.23, "least_direct_gap_slope_with_log_volume_eV": -0.74, "log_moment_slope_with_log_volume": 0.01, "hydrostatic_bulk_modulus_GPa": 95.7}, "structure": {"cell": {"a": 5.252, "b": 7.695, "c": 6.306}, "sites": [["Co", "4a", 0, 0, 0], ["P", "4c", 0, 0.3499, 0.25], ["O", "8f", 0, 0.2383, 0.0495], ["O", "8g", 0.2427, 0.4643, 0.25]], "relaxed_in": "r²SCAN+U (U = 2.3 eV on Co)", "starting_structure": "a calculated one from the Open Quantum Materials Database"}, "ground_state": {"method": "r²SCAN+U", "program": "dft", "energy_above_hull_meV_per_atom": 15, "band_gap_eV": 1.39, "magnetic_order": "antiferromagnetic", "kind_of_order_is_decided_in_this_method": false}, "notes_on_the_results": {"notes": ["With 2% less and more volume (steps of 0.02 in ln V), and the shape and atoms relaxed, in the same magnetic order, the pressure changes by +2.01 and −1.82 GPa, which is a bulk modulus of 95.7 GPa. Each 1% of volume changes a by 0.10%, b by 0.36% and c by 0.53%.", "The r²SCAN+U gap changes by −4 meV when squeezed and by +5 meV when stretched, so dE/d ln V is 0.23 eV and dE/dP is −2.4 meV per GPa.", "The least direct gap changes by +15 meV when squeezed and by −14 meV when stretched, so its dE/d ln V is −0.74 eV and its dE/dP is 7.7 meV per GPa.", "The integral of the spin density's size, which is 0.65 μB per atom, changes by −0.02% when squeezed and by +0.01% when stretched, so d ln m/d ln V is 0.01.", "A slope of under 1 eV in the volume is within the method's error, so even its sign is unsure."]}, "run_times": {"this_property": ["r²SCAN+U relaxation in a fixed cell, 6 runs (24 atoms, 144 k-points, spin-polarised): from 26 s to 42 s (both of those: 5 steps) on 16 vCPUs (Intel Xeon), summing to 3.5 min.", "r²SCAN+U single point with band energies, 3 runs (24 atoms, 144 k-points, bands at 47 k-points, spin-polarised): 27 to 30 s each on 16 vCPUs (Intel Xeon), summing to 84 s.", "Together these used 78 vCPU-minutes."]}}